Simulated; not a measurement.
{"formula": "ZrW3Fe8", "space_group": "P3m1", "property": "plasma frequency and Fermi velocity", "method": {"name": "r²SCAN", "program": "The DFT code and BoltzTraP2 26.3.1", "known_error": "In our tests on 28 metals, its plasma frequencies missed the measured ones by 13% in the median and were mostly too high, most of all in the magnets Fe and FeSn, at 1.7 and 2.6 times the measured."}, "notes": ["BoltzTraP2 interpolated the bands from 1117 irreducible k-points. The sums over the Fermi surface are at 300 K, without spin–orbit coupling. The plasma frequency is Drude's, unscreened. All electrons are taken to have one mean free path λ, which isn't calculated. Correlations that make electrons heavier are left out.", "These are the figures of the magnetic order that is given, and can change much with that order.", "The remaining notes are on the crystal's structure and ground state.", "r²SCAN puts the magnetic metals Cr, Fe and Co too low in energy beside many of their compounds, so one that has been made can seem unstable, most of all where that element is among its competing phases.", "r²SCAN can give a metal moments that are too large, or that the real one lacks, and can choose the wrong order."], "structure": {"cell": {"a": 4.844, "c": 7.91}, "sites": [["Zr", "1a", 0, 0, 0], ["W", "1a", 0, 0, 0.3907], ["W", "1b", "1/3", "2/3", 0.4971], ["W", "1b", "1/3", "2/3", 0.8621], ["Fe", "1c", "2/3", "1/3", 0.4366], ["Fe", "1c", "2/3", "1/3", 0.9352], ["Fe", "3d", 0.4972, 0.5028, 0.1909], ["Fe", "3d", 0.8354, 0.1646, 0.6843]], "relaxed_in": "r²SCAN", "starting_structure": "a calculated one from the Alexandria database"}, "values": {"plasma_frequency_eV": 2.27, "rms_fermi_velocity_1e5_m_per_s": 1.65, "resistivity_times_mean_free_path_1e-16_ohm_m2": 19.0, "lowest_plasma_frequency_eV": 2.09, "highest_plasma_frequency_eV": 2.36, "resistivity_times_mean_free_path_along_best_axis_1e-16_ohm_m2": 18.0, "resistivity_times_mean_free_path_along_worst_axis_1e-16_ohm_m2": 21.2, "spin_polarisation_of_current_percent": -25}, "ground_state": {"method": "r²SCAN", "program": "dft", "energy_above_hull_meV_per_atom": 149, "magnetic_order": "ferromagnetic"}, "notes_on_the_results": {"notes": ["The plasma frequency is 2.36 eV in the ab plane and 2.09 along c, with a root mean square of 2.27.", "The resistivity times λ is 18.0 × 10⁻¹⁶ Ω m² in the ab plane and 21.2 along c, with a harmonic mean of 19.0.", "The mean plasma frequency is 1.39 eV for the majority spin and 1.80 eV for the minority spin, which add in squares. In these sums the two spins have 0.71 and 0.26 states per eV and atom, with root-mean-square velocities of 1.18 and 2.51 × 10⁵ m/s. With one relaxation time, the current's spin polarisation is 25%, in favour of the minority spin."]}, "run_times": {"this_property": ["r²SCAN single point with band energies, 11 runs (12 atoms, 800 k-points, spin-polarised): from 33 s (bands at 210 k-points) to 2.0 min (bands at 279 k-points) on 16 vCPUs, summing to 14 min.", "BoltzTraP2, band interpolation and Boltzmann transport, 4 runs (12 atoms, 16 bands): from 6 s (69 irreducible k-points) to 12 s (1,117 irreducible k-points) on 4 vCPUs (Intel Xeon), summing to 31 s.", "Together these used 3.7 vCPU-hours."]}}